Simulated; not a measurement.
{"formula": "LaMg2Au2Sn2", "space_group": "R-3m", "property": "relaxed structure and formation energy", "method": {"name": "r²SCAN", "program": "our DFT code", "known_error": "On alloys and other crystals with few anions or none in our tests, it missed measured formation enthalpies by 0.05 eV per atom and volumes by 1.5% on average. Its competing phases and elements may have used any of our builds. Put on one zero, their energies agreed within 0.13 meV per atom in nine of ten, but about one magnetic run in fifty ended in another state."}, "notes": ["A learned potential took the relaxation's first steps, and DFT finished it. No distortion of lower symmetry was looked for, except any that an order of spins or orbitals brings, so the crystal may be unstable against one.", "The values with spin–orbit coupling rest on a further run, with no atom moved. All the others leave it out. In our tests on six compounds, our DFT code and VASP differed by 0.01 eV per atom on average in the coupling's effect on the formation energy.", "The hull is built from a list of measured and predicted phases of these elements, in the same method. Most of those were relaxed by a learned potential and then loosely by DFT, which in a few left the potential's cell as it was.", "In our tests the cohesive energies of 22 transition metals missed by 0.4 eV per atom on average, and a compound carries its elements' errors in proportion.", "The states at the Fermi level are averaged over about 0.1 eV.", "The formation energy is relative to double hcp La, hcp Mg, fcc Au and grey Sn.", "Our list of phases has no other structure of this formula, so none was compared.", "r²SCAN puts grey tin, the reference for Sn, about 0.1 eV per atom too far below white tin, the metal (against the real difference in Mehl et al., arXiv:2010.07168). So a metal's formation energy can be about 0.1 eV too high for each Sn atom, as our fit to measured intermetallics also finds, with a wide scatter. That changes its energy above the hull only where elemental Sn is a competing phase."], "values": {"formation_energy_eV_per_atom": -0.615, "energy_above_hull_meV_per_atom": 51, "cohesive_energy_eV_per_atom": 3.57, "band_gap_eV": 0.0, "states_at_fermi_level_per_eV_per_atom": 0.28, "unenhanced_sommerfeld_coefficient_mJ_per_K2_per_mol_of_atoms": 0.66, "density_g_per_cm3": 8.5, "volume_Å3_per_atom": 22.85, "magnetic_order": "none", "formation_energy_with_spin_orbit_eV_per_atom": -0.627, "band_gap_with_spin_orbit_eV": 0.0, "states_at_fermi_level_with_spin_orbit_per_eV_per_atom": 0.28, "dimensions_of_bonding": 3, "is_polar": false, "nearest_neighbours_Å": {"Mg–Au": 2.77, "Au–Sn": 2.81, "La–Sn": 3.28}, "neighbours": {"La": "6 Sn at 3.28 Å and 2 Mg at 3.63 Å", "Mg": "3 Au at 2.77 Å, 3 Mg at 3.03 Å, 4 Sn at 3.16 Å and 1 La at 3.63 Å [3 more Au at 3.47 Å]", "Au": "3 Mg at 2.77 Å, 3 Sn at 2.81 Å and 1 Au at 3.01 Å", "Sn": "3 Au at 2.81 Å, 4 Mg at 3.16 Å and 3 La at 3.28 Å"}, "shortest_distances_of_other_pairs_Å": {"La–Au": 3.9}, "lowest_mixture_of_other_formulas": [{"formula": "MgAuSn", "space_group": "F-43m", "share_of_atoms": 0.333, "formation_energy_eV_per_atom": -0.473, "structure_is_from": "the Materials Project"}, {"formula": "LaAuSn", "space_group": "P6_3mc", "share_of_atoms": 0.238, "formation_energy_eV_per_atom": -0.956, "structure_is_from": "the Materials Project"}, {"formula": "La4Mg5Sn6", "space_group": "Cmc2_1", "share_of_atoms": 0.238, "formation_energy_eV_per_atom": -0.69, "structure_is_from": "Alexandria"}, {"formula": "MgAu", "space_group": "Pm-3m", "share_of_atoms": 0.191, "formation_energy_eV_per_atom": -0.61, "structure_is_from": "the Materials Project"}], "energy_above_that_mixture_meV_per_atom": 51}, "structure": {"cell": {"a": 4.603, "c": 26.156}, "sites": [["La", "3a", 0, 0, 0], ["Mg", "6c", 0, 0, 0.1388], ["Au", "6c", 0, 0, 0.4424], ["Sn", "6c", 0, 0, 0.2597]], "relaxed_in": "r²SCAN", "before_relaxation": {"source": "a calculated one from the Alexandria database", "space_group": "R-3m", "cell": {"a": 4.641, "c": 26.082}, "sites": [["La", "3a", 0, 0, 0], ["Mg", "6c", 0, 0, 0.1385], ["Au", "6c", 0, 0, 0.4418], ["Sn", "6c", 0, 0, 0.2613]]}}, "notes_on_the_results": {"notes": ["No lower state came from starting with parallel or opposed spins."]}, "run_times": {"relaxation_and_ground_state": ["The learned potential PET-MAD, first guess at the structure, which DFT may not use (7 atoms): 11 s on 4 vCPUs (AMD EPYC).", "Our DFT code, r²SCAN single point, 8 runs: from 4 s (7 atoms, 256 k-points, light settings) to 16 s (7 atoms, 578 k-points) on 4 vCPUs (AMD EPYC), summing to 77 s.", "Our DFT code, r²SCAN single point, 2 runs (14 atoms, 128 k-points, spin-polarised, light settings): 11 to 12 s each on 16 vCPUs (AMD EPYC).", "Our DFT code, r²SCAN relaxation (7 atoms, 256 k-points, 5 steps): 21 s on 4 vCPUs (AMD EPYC).", "Our DFT code, r²SCAN single point with band energies (7 atoms, 338 k-points, bands at 154 k-points): 14 s on 4 vCPUs (AMD EPYC).", "Our DFT code, r²SCAN single point with density of states (7 atoms, 196 k-points, 1,568-point k-mesh for the density of states): 9 s on 4 vCPUs (AMD EPYC).", "Our DFT code, r²SCAN+SOC single point with density of states (7 atoms, 196 k-points, 1,568-point k-mesh for the density of states): 21 s on 16 vCPUs (AMD EPYC).", "Together these used 21 vCPU-minutes."]}}